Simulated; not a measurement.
{"formula": "Th4PaO10", "space_group": "I4/m", "property": "effective masses", "method": {"name": "r²SCAN without spin–orbit coupling or phonons, as the bare bands' conductivity masses, averaged over each edge's carriers at 300 K", "program": "The DFT code and BoltzTraP2 26.3.1"}, "notes": ["A carrier's mass is the harmonic mean over directions.", "The distance to the next band is the least at one k-point, among the states within 0.1 eV of the edge.", "The masses are averaged over magnetic domains.", "A density-of-states mass is that of one band with both spins which would hold as many carriers.", "The moments are held in their order, which a real crystal may have lost at 300 K. Another order, even of nearly the same energy, can halve or double a heavy mass.", "In reality an actinide's 5f bands are much changed by spin–orbit coupling and by correlation, which are left out, so the figures for any edge that is made of them are only a rough guide.", "Coordinates of k are in the reciprocal axes of the conventional cell.", "The remaining notes are on the crystal's structure and ground state.", "Few compounds of Pa have been made, so a missing competing phase is likelier than usual.", "A partly filled 5f shell has several states in r²SCAN, and a calculation can end in one that is up to 0.1 eV per atom above the lowest, with another gap and another ranking of the magnetic orders.", "r²SCAN puts the filled 5f levels of protactinium too high and the empty ones too low, so the real gap may be much wider than r²SCAN's, as it was by 1.5 to 2 eV in our tests of three dioxides.", "With spin–orbit coupling a gap in r²SCAN is usually too narrow, so it needn't be nearer the real one than the gap without.", "r²SCAN can choose the wrong magnetic order, or give one to a crystal that really has none."], "caution": "Some of these results are doubtful; see the notes after them.", "values": {"electron_mass_mₑ": 3.6, "electron_masses_by_direction_mₑ": {"in the ab plane": 4.5, "along c": 2.7}, "electron_density_of_states_mass_mₑ": 4.1, "effective_density_of_conduction_states_at_300_K_per_cm3": 2.1e+20, "conduction_bottom_at": "near k = (0.02, 0.29, 0.4)", "distance_to_the_next_conduction_band_of_its_spin_eV": 0.15, "distance_to_the_conduction_bottom_of_the_other_spin_eV": 0.23, "hole_mass_mₑ": 7.1, "hole_masses_by_direction_mₑ": {"in the ab plane": 9.3, "along c": 4.8}, "hole_density_of_states_mass_mₑ": 4.2, "effective_density_of_valence_states_at_300_K_per_cm3": 2.2e+20, "valence_top_at": "zone-boundary point k = (1, 0, 0)", "distance_to_the_next_valence_band_of_its_spin_eV": "over 3", "distance_to_the_valence_top_of_the_other_spin_eV": "over 3"}, "structure": {"cell": {"a": 8.828, "c": 5.583}, "sites": [["Th", "8h", 0.2007, 0.4, 0], ["Pa", "2a", 0, 0, 0], ["O", "4d", 0, 0.5, 0.25], ["O", "16i", 0.0995, 0.1983, 0.2477]], "relaxed_in": "r²SCAN", "starting_structure": "a calculated one from the Alexandria database"}, "ground_state": {"method": "r²SCAN", "program": "dft", "energy_above_hull_meV_per_atom": 8, "magnetic_order": "ferromagnetic", "kind_of_order_is_decided_in_this_method": false}, "notes_on_the_results": {"notes": ["Holes, whose edge lies at the zone-boundary point k = (1, 0, 0): 9.27 mₑ in the ab plane and 4.82 along c, with a harmonic mean of 7.09. Their density-of-states mass, that of one band with both spins which would hold as many carriers as all their valleys do, is 4.23 mₑ. At the edge's own wavevector, the next band of its spin lies 4.17 eV lower. Among the states within 0.1 eV of the edge, that vertical distance falls to about 3.93 eV. The other spin's edge lies about 4.00 eV lower.", "The gap of these bands, 0.47 eV, is well under HSE06's, 2.14, so their edges may be other states than the real ones, or have other shapes.", "The remaining notes are on the crystal's structure and ground state.", "The ground state's moments on protactinium are the spins alone, without the orbital moments that spin–orbit coupling brings. The real moments on protactinium, and their order, may be quite different, or they may vanish.", "A distortion to a lower symmetry strains the crystal by up to 0.4% and shifts atoms by up to 0.03 Å, which is averaged out in the structure that is given."], "on_the_method": {"known_error": "We have no test on magnets or on bands as narrow as its electrons' and holes', whose masses depend strongly on the functional, and whose real carriers often hop as small polarons."}}, "run_times": {"this_property": ["r²SCAN single point with band energies, 6 runs (15 atoms, 210 k-points, spin-polarised): from 32 s (bands at 320 k-points) to 79 s (bands at 141 k-points) on 16 vCPUs, summing to 5.0 min.", "BoltzTraP2, band interpolation and Boltzmann transport (15 atoms, 8 bands, 425 irreducible k-points): 12 s on 4 vCPUs (AMD EPYC).", "Together these used 81 vCPU-minutes."]}}